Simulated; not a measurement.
{"formula": "Sc3CuN", "space_group": "Cmcm", "property": "Bader charges", "method": {"name": "r²SCAN, with Bader's analysis of the density", "program": "our DFT code", "known_error": "In our tests on over 100 crystals, our DFT code's and VASP's mean charges of an element differed by 0.01 e in the median, and by about 0.3 e at most, in perchlorates, where our DFT code's match a calculation with all the electrons."}, "notes": ["Sites are numbered by element in the order of the structure's list, and are given only where an element's atoms differ by 0.05 e or more.", "A Bader charge is not an oxidation state: in a salt it's usually smaller, and in an alloy it also counts how the atoms share the space.", "Our own script averages the atoms' charges, and gives any maximum of the density on a bond between two like atoms of a non-metal or metalloid to those atoms.", "Electrons between the atoms, as in an electride, count as an atom's unless the density has a maximum there."], "caution": "The crystal's structure or ground state is in some doubt; see the notes after the results.", "values": {"mean_charges_e": {"Sc": 1.4, "Cu": -2.18, "N": -2.03}, "charges_of_unlike_sites_e": {"Sc1": 1.23, "Sc2": 1.48}, "mean_basin_volumes_Å3": {"Sc": 12.5, "Cu": 29.1, "N": 15.0}}, "structure": {"cell": {"a": 3.245, "b": 11.557, "c": 8.709}, "sites": [["Sc", "4c", 0, 0.0569, 0.25], ["Sc", "8f", 0, 0.3748, 0.0574], ["Cu", "4c", 0, 0.7473, 0.25], ["N", "4a", 0, 0, 0]], "relaxed_in": "r²SCAN", "starting_structure": "a calculated one from the Open Quantum Materials Database"}, "ground_state": {"method": "r²SCAN", "program": "our DFT code", "energy_above_hull_meV_per_atom": 67, "magnetic_order": "ferromagnetic", "kind_of_order_is_decided_in_this_method": false}, "notes_on_the_results": {"notes": ["The remaining notes are on the crystal's structure and ground state.", "Another structure of this formula, one from OQMD in space group Imma, lies 66 meV per atom below the crystal.", "The magnetic order is undecided, since the lowest states are too close to rank with confidence. DFT often gives a metal weak moments that the real one lacks, so this one's may not be real."]}, "run_times": {"this_property": ["Our DFT code, r²SCAN single point with Bader charges (10 atoms, 600 k-points, spin-polarised): 45 s on 16 vCPUs (Intel Xeon)."]}}